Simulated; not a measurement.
{"material": "amorphous SiO₂/largely crystalline HfO₂ with an oxide layer of 50% Ge and 50% Ho", "family": "dipole layers between amorphous silica and largely crystalline hafnia", "design": {"dopant": "Ho", "codopant": "Ge", "share": 50}, "added_cations_1e14_per_cm2": {"Ge": 3.63, "Ho": 3.63}, "method": "Learned potentials made this structure. NEP89 quenched the two films, and PET-MAD relaxed them, and then, with every mass set to 25 u, melted the middle of the stack at 5000 K, held it at 3200 K for 4.5 ps, cooled it to 1400 K in 9 ps and then to 100 K, and relaxed it. r²SCAN in our DFT code at 500 eV (PAW, Γ point, dipole correction) then relaxed it for up to 12 steps, towards 0.12 eV/Å. Atoms tagged 0 stayed where the potentials put them, and those tagged 2 moved as one body. The undoped stacks' and crystalline oxides' values were calculated beforehand in our DFT code, with the same PAW files. A threshold shift is the vacuum step of a blank, which is the same stack with a layer of HfO₂, less this stack's. The learned potential is poor for open 4f shells, so it melted Y in place of Ho, and only the DFT relaxation tells the two apart. There Ho is trivalent, with its 4f electrons held in the core, so their levels are left out of the gap.", "check_against_measurements": "This method missed its check: for six elements, differences between mean shifts were 0.32 V off, where 0.25 was allowed and predicting no change gives 0.44. That supports a large change's direction, and not its size. The other quantities are unchecked. No measured shift was compared for Ge. No measured shift was compared for Ho.", "limits": "There is no silicon channel, gate metal or fixed charge, and the layer was put at the interface by hand. The potentials have no explicit long-range electrostatics. PET-MAD's energies favour large dipoles more than r²SCAN's do, so it probably exaggerates differences between layers. The slab's free faces can set its gap. The melt's height is fixed by an assumed volume for each oxide, which the added thickness mostly repeats.", "note": "This is one small glass. Its step scatters from glass to glass by 0.6 to 1.2 V, depending on the layer, so only the mean of many is a prediction. A state's shares are as our DFT code divides it among the atoms, and another division would give other shares.", "caution": "Some of these results are doubtful; see the notes after them.", "zero_of_the_shifts": "The blank only adds HfO₂ to HfO₂, which should shift nothing, yet its vacuum step lies 0.26 ± 0.05 V from that of the stack with no layer, for an unknown cause. So the zero of these shifts is unsure by about that much, and those from the blank were mostly more negative than the measured ones. This layer's mean shift is negative from the blank and positive from the stack with no layer, so the calculation doesn't show which way it moves a threshold.", "threshold_shift_of_all_cells_V": {"mean": -0.225, "standard_error": 0.069, "cells": 126, "mean_from_the_stack_with_no_layer": 0.033}, "r2SCAN": {"vacuum_step_hafnia_less_silica_eV": -0.382, "slab_gap_eV": 3.823, "highest_filled_state_shares": {"O": 0.95, "Si": 0.0, "Hf": 0.04, "Ho": 0.0, "Ge": 0.0}, "lowest_empty_state_shares": {"O": 0.57, "Si": 0.05, "Hf": 0.13, "Ho": 0.02, "Ge": 0.23}, "threshold_shift_V": -1.046, "largest_force_left_eV_per_angstrom": 0.117, "dopants": {"Ge": {"effective_coordination_number": 4.55, "oxygen_bond_angstrom": 1.813, "share_of_its_oxygens_on_Si": 0.36, "share_of_its_oxygens_on_Hf": 0.5}, "Ho": {"effective_coordination_number": 5.05, "oxygen_bond_angstrom": 2.229, "share_of_its_oxygens_on_Si": 0.36, "share_of_its_oxygens_on_Hf": 0.57}}, "Si_O_Si_bridges": 43, "oxygens_on_one_Si": 10, "O_O_bonds": 0}, "structure_from_the_learned_potentials": {"cell_angstrom": [10.5, 10.5, 29.0], "elements": "O Si Si Si O O O Si O O O Si Si O Si O Si Si Si O Si O O Si O O O Si Si O O O O O Si O O Si O O Si O O O O Si O O Si O O O O Si O Si O O O Si Si O O Si O O O O O O O O O O O O O O O Hf O O O Hf O O O Hf O O Hf O Hf O O O O Hf O O O Hf O O Hf O O Hf Hf Hf O O O Hf O Hf O O O O O Hf Hf Hf Hf O O O Hf Hf O O Hf O O O Hf Hf Hf O Hf O O O Ho O O Ho O Ge O O O Ho O O Ge O O O O Ho Ge O O Ge", "tags": "0011110000011011100100011010011000111010011111001101010011111000110111101221211111121212122121112112222112212112212122121212211112221222112122211111111111111111111111", "positions_angstrom": [[3.377, 3.662, 5.812], [4.443, 4.417, 6.796], [6.967, 6.337, 8.998], [3.908, 0.583, 12.366], [7.988, 9.255, 11.376], [1.063, 5.692, 11.418], [4.053, 10.207, 8.261], [3.452, 9.07, 7.258], [10.32, 10.194, 5.626], [0.429, 7.787, 6.909], [9.6, 4.135, 7.124], [3.969, 8.172, 12.043], [4.706, 9.98, 9.756], [0.727, 4.237, 5.168], [5.622, 2.996, 12.402], [3.92, 0.516, 10.739], [0.961, 7.295, 11.264], [1.226, 7.245, 8.257], [0.24, 4.218, 8.242], [1.743, 3.205, 11.058], [5.361, 7.169, 6.74], [0.87, 9.965, 8.081], [9.397, 2.346, 5.135], [8.402, 7.674, 11.43], [0.481, 1.284, 10.064], [4.699, 8.564, 6.354], [7.91, 1.346, 10.866], [9.644, 3.925, 5.537], [10.428, 0.563, 8.756], [2.335, 7.871, 11.963], [9.029, 10.276, 9.166], [4.219, 6.012, 6.673], [7.773, 5.666, 7.768], [6.551, 6.678, 5.748], [0.268, 2.774, 10.647], [5.172, 3.158, 10.831], [10.07, 3.751, 9.601], [0.819, 9.331, 6.58], [4.95, 4.11, 13.353], [2.749, 7.837, 8.096], [1.814, 3.294, 6.015], [8.067, 7.008, 9.985], [4.11, 9.546, 12.936], [4.849, 7.06, 12.829], [6.276, 8.485, 17.927], [2.273, 4.638, 11.656], [6.019, 4.172, 6.403], [0.948, 5.666, 8.354], [7.795, 10.381, 10.207], [6.304, 10.243, 9.593], [9.992, 1.498, 7.502], [10.003, 7.733, 11.899], [1.41, 1.772, 5.605], [4.689, 4.36, 9.845], [2.364, 9.515, 6.13], [7.235, 5.285, 6.258], [3.505, 5.105, 10.7], [2.57, 0.996, 13.13], [0.802, 7.78, 9.732], [8.374, 1.988, 12.273], [0.261, 7.27, 16.674], [4.112, 3.984, 8.321], [5.928, 7.349, 8.268], [10.37, 1.303, 5.921], [7.605, 6.961, 12.596], [9.817, 2.816, 11.96], [1.483, 3.366, 7.613], [5.163, 1.496, 12.811], [4.504, 8.533, 10.532], [7.232, 3.06, 12.639], [6.02, 5.281, 9.761], [8.346, 4.826, 5.142], [8.959, 4.081, 19.541], [3.358, 5.492, 22.048], [10.357, 0.24, 22.045], [5.192, 6.979, 20.192], [6.857, 8.019, 21.857], [5.091, 4.051, 19.87], [2.4, 4.302, 13.215], [3.272, 7.74, 19.707], [2.786, 4.178, 17.937], [1.118, 4.089, 19.966], [2.768, 5.493, 15.491], [10.358, 4.018, 23.433], [0.336, 2.703, 17.848], [8.606, 2.724, 23.805], [8.409, 1.624, 20.217], [1.607, 1.354, 22.327], [1.73, 1.63, 20.215], [5.106, 7.976, 23.813], [3.358, 4.016, 23.43], [9.697, 7.662, 15.576], [5.109, 1.353, 22.327], [5.14, 3.964, 15.948], [1.558, 6.619, 20.219], [6.774, 8.573, 14.54], [3.356, 2.765, 21.844], [6.125, 9.616, 16.221], [4.18, 9.607, 19.363], [1.611, 5.164, 23.864], [3.357, 0.238, 22.041], [8.607, 6.61, 22.344], [1.607, 2.724, 23.798], [8.93, 0.954, 13.337], [1.391, 3.912, 16.584], [8.608, 10.42, 23.861], [10.358, 5.494, 22.052], [6.949, 7.158, 19.225], [10.356, 9.273, 23.44], [10.038, 8.987, 19.767], [4.865, 0.68, 15.64], [5.107, 2.722, 23.799], [10.35, 2.769, 21.846], [6.912, 3.161, 19.723], [5.108, 5.163, 23.863], [10.445, 5.577, 19.378], [10.348, 8.02, 21.858], [8.605, 7.977, 23.819], [10.309, 0.281, 18.916], [6.856, 2.767, 21.845], [6.885, 5.761, 17.775], [8.607, 1.357, 22.33], [6.191, 10.205, 19.491], [5.11, 6.605, 22.341], [6.859, 4.016, 23.432], [1.672, 9.12, 19.797], [3.713, 1.848, 18.459], [0.439, 0.005, 14.804], [2.432, 0.25, 18.914], [3.358, 9.272, 23.436], [6.859, 5.492, 22.049], [1.609, 10.419, 23.858], [10.258, 2.42, 19.726], [5.106, 10.419, 23.859], [1.605, 7.977, 23.811], [8.609, 5.165, 23.865], [5.054, 2.149, 17.004], [3.205, 3.438, 19.686], [6.858, 9.271, 23.439], [0.072, 2.813, 15.408], [1.608, 6.606, 22.341], [6.858, 0.239, 22.045], [3.355, 8.017, 21.856], [8.812, 6.694, 20.135], [2.715, 10.199, 15.192], [5.574, 1.43, 20.239], [8.149, 10.295, 16.031], [0.649, 1.893, 13.668], [10.315, 7.826, 18.187], [6.337, 6.986, 13.893], [0.343, 5.655, 17.223], [6.179, 0.522, 17.759], [1.72, 7.82, 16.133], [10.087, 0.913, 16.687], [1.86, 0.26, 17.066], [6.71, 2.922, 17.799], [6.216, 5.363, 16.218], [4.114, 8.745, 15.93], [3.51, 6.912, 17.969], [2.844, 2.839, 15.42], [7.182, 5.642, 14.76], [8.99, 9.295, 14.346], [3.424, 7.095, 16.251], [5.082, 6.575, 15.55], [7.978, 9.145, 19.695], [3.659, 4.185, 14.586]]}, "structure_after_r2SCAN": {"cell_angstrom": [10.5, 10.5, 29.0], "elements": "O Si Si Si O O O Si O O O Si Si O Si O Si Si Si O Si O O Si O O O Si Si O O O O O Si O O Si O O Si O O O O Si O O Si O O O O Si O Si O O O Si Si O O Si O O O O O O O O O O O O O O O Hf O O O Hf O O O Hf O O Hf O Hf O O O O Hf O O O Hf O O Hf O O Hf Hf Hf O O O Hf O Hf O O O O O Hf Hf Hf Hf O O O Hf Hf O O Hf O O O Hf Hf Hf O Hf O O O Ho O O Ho O Ge O O O Ho O O Ge O O O O Ho Ge O O Ge", "tags": "0011110000011011100100011010011000111010011111001101010011111000110111101221211111121212122121112112222112212112212122121212211112221222112122211111111111111111111111", "positions_angstrom": [[3.377, 3.662, 5.812], [4.443, 4.417, 6.796], [6.962, 6.336, 9.005], [3.85, 0.667, 12.361], [7.97, 9.303, 11.345], [1.027, 5.73, 11.404], [4.053, 10.207, 8.261], [3.452, 9.07, 7.258], [10.32, 10.194, 5.626], [0.429, 7.787, 6.909], [9.6, 4.135, 7.124], [3.913, 8.246, 12.067], [4.682, 10.02, 9.768], [0.727, 4.237, 5.168], [5.573, 3.07, 12.396], [3.897, 0.578, 10.729], [0.92, 7.332, 11.26], [1.226, 7.245, 8.257], [0.24, 4.218, 8.242], [1.708, 3.244, 11.117], [5.361, 7.169, 6.74], [0.87, 9.965, 8.081], [9.397, 2.346, 5.135], [8.361, 7.721, 11.45], [0.482, 1.309, 10.057], [4.699, 8.564, 6.354], [7.856, 1.392, 10.808], [9.644, 3.925, 5.537], [10.428, 0.563, 8.756], [2.288, 7.924, 11.953], [9.021, 10.296, 9.155], [4.219, 6.012, 6.673], [7.773, 5.666, 7.768], [6.551, 6.678, 5.748], [0.256, 2.796, 10.65], [5.113, 3.188, 10.826], [10.065, 3.756, 9.592], [0.819, 9.331, 6.58], [4.955, 4.214, 13.332], [2.749, 7.837, 8.096], [1.814, 3.294, 6.015], [8.032, 7.006, 10.018], [4.025, 9.634, 12.931], [4.792, 7.161, 12.885], [6.153, 8.772, 17.886], [2.25, 4.698, 11.663], [6.019, 4.172, 6.403], [0.948, 5.666, 8.354], [7.77, 10.412, 10.176], [6.281, 10.26, 9.566], [9.992, 1.498, 7.502], [9.966, 7.77, 11.882], [1.41, 1.772, 5.605], [4.656, 4.389, 9.84], [2.364, 9.515, 6.13], [7.235, 5.285, 6.258], [3.456, 5.143, 10.656], [2.504, 1.1, 13.11], [0.781, 7.795, 9.717], [8.302, 2.04, 12.212], [0.222, 7.486, 16.633], [4.112, 3.984, 8.321], [5.928, 7.349, 8.268], [10.37, 1.303, 5.921], [7.537, 7.096, 12.642], [9.754, 2.842, 11.919], [1.483, 3.366, 7.613], [5.113, 1.57, 12.81], [4.466, 8.588, 10.555], [7.189, 3.13, 12.583], [6.0, 5.286, 9.753], [8.346, 4.826, 5.142], [8.876, 4.433, 19.466], [3.264, 5.871, 22.012], [10.263, 0.62, 22.009], [5.098, 7.358, 20.167], [6.762, 8.398, 21.821], [4.965, 4.393, 19.873], [2.429, 4.443, 13.22], [3.178, 8.071, 19.671], [2.771, 4.396, 17.848], [1.038, 4.417, 19.863], [2.762, 5.746, 15.41], [10.264, 4.397, 23.397], [0.23, 2.959, 17.768], [8.512, 3.103, 23.769], [8.313, 1.982, 20.168], [1.513, 1.734, 22.291], [1.609, 1.965, 20.183], [5.012, 8.356, 23.777], [3.264, 4.396, 23.394], [9.63, 7.829, 15.546], [5.015, 1.733, 22.291], [5.11, 4.241, 15.909], [1.456, 6.955, 20.187], [6.693, 8.787, 14.511], [3.262, 3.144, 21.808], [6.034, 9.877, 16.186], [4.029, 9.934, 19.288], [1.517, 5.543, 23.828], [3.263, 0.618, 22.006], [8.513, 6.989, 22.308], [1.512, 3.103, 23.762], [8.839, 1.002, 13.281], [1.363, 4.113, 16.539], [8.514, 10.8, 23.825], [10.264, 5.873, 22.016], [6.866, 7.522, 19.23], [10.262, 9.653, 23.404], [9.942, 9.247, 19.731], [4.724, 0.884, 15.6], [5.013, 3.102, 23.763], [10.256, 3.148, 21.81], [6.781, 3.514, 19.669], [5.014, 5.542, 23.827], [10.366, 5.913, 19.325], [10.254, 8.4, 21.822], [8.51, 8.357, 23.783], [10.245, 0.555, 18.866], [6.762, 3.146, 21.809], [6.854, 6.028, 17.859], [8.513, 1.736, 22.294], [6.05, 10.547, 19.422], [5.015, 6.985, 22.305], [6.765, 4.395, 23.396], [1.552, 9.424, 19.786], [3.59, 2.089, 18.46], [0.343, 0.083, 14.769], [2.253, 0.558, 18.885], [3.263, 9.651, 23.4], [6.765, 5.871, 22.013], [1.514, 10.798, 23.822], [10.145, 2.763, 19.669], [5.012, 10.798, 23.823], [1.51, 8.357, 23.775], [8.515, 5.544, 23.829], [4.836, 2.42, 16.925], [3.113, 3.719, 19.652], [6.763, 9.651, 23.403], [0.184, 2.892, 15.307], [1.513, 6.986, 22.305], [6.764, 0.618, 22.009], [3.261, 8.396, 21.82], [8.757, 7.094, 20.103], [2.637, 10.369, 15.192], [5.486, 1.772, 20.193], [8.087, 10.494, 16.014], [0.526, 1.866, 13.59], [10.266, 8.052, 18.142], [6.28, 7.156, 13.962], [0.331, 5.881, 17.164], [6.046, 0.827, 17.684], [1.667, 8.048, 16.08], [10.072, 1.106, 16.649], [1.744, 0.522, 17.002], [6.48, 3.234, 17.77], [6.219, 5.58, 16.298], [4.047, 8.948, 15.868], [3.393, 7.178, 17.956], [2.958, 3.044, 15.497], [7.187, 5.858, 14.842], [8.884, 9.445, 14.371], [3.384, 7.31, 16.229], [5.109, 6.816, 15.626], [7.862, 9.486, 19.609], [3.684, 4.401, 14.587]]}, "notes_on_the_results": {"known_limit": "Where our DFT code holds a lanthanide's 4f shell in the core, it uses pslibrary's PAW files with an added f projector. That projector was set by agreement with VASP, so a repeat in VASP isn't wholly independent. "}, "run_times": ["melt and quench of 2 cells with the learned potential PET-MAD, 64 runs (166 atoms): 2,345 to 5,804 s each on 4 vCPUs (AMD EPYC, Intel Xeon).", "r²SCAN relaxation in our DFT code, 127 runs (166 atoms): 104 to 1,293 s each on 16 vCPUs (AMD EPYC, Intel Xeon).", "HSE06 single point in our DFT code, 4 runs (166 atoms): 643 to 992 s each on 16 vCPUs (AMD EPYC)."]}